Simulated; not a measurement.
{"formula": "LaTaON2", "space_group": "Fmmm", "property": "elastic stiffness", "method": {"name": "r²SCAN, from the stresses under small strains with the atoms relaxed, at 0 K", "program": "dft", "known_error": "In our tests of r²SCAN on semiconductors and insulators without moments, the bulk modulus was typically 6% from the measured one (167 crystals), and the shear modulus 4%, mostly too high (57)."}, "notes": ["The values leave out spin–orbit coupling."], "caution": "Some of these results are doubtful; see the notes after them.", "structure": {"cell": {"a": 7.91, "b": 8.031, "c": 8.268}, "sites": [["La", "8i", 0, 0, 0.2459], ["Ta", "8e", 0.25, 0.25, 0], ["O", "8h", 0, 0.3103, 0], ["N", "8f", 0.25, 0.25, 0.25], ["N", "8g", 0.1901, 0, 0]], "relaxed_in": "r²SCAN", "starting_structure": "a calculated one from the Materials Project"}, "values": {"bulk_modulus_GPa": null, "shear_modulus_GPa": null, "young_modulus_GPa": null, "poisson_ratio": null, "elastically_stable": null, "elastic_constants_GPa": null, "density_g_per_cm3": 9.2}, "ground_state": {"method": "r²SCAN", "program": "dft", "energy_above_hull_meV_per_atom": 50, "magnetic_order": "none"}, "notes_on_the_results": {"notes": ["A strain of about 1% moves atoms by up to 0.21 Å, too far for the stresses to be taken as linear in it, so there are no reliable elastic constants. The crystal is very soft along that motion, or unstable. Atoms of the site N1, counting that element's sites in the structure's order, move furthest, one of them roughly along a, under the strain ε₁ = +1%, ε₄ = +1.5% (x along a and y in the plane of a and b).", "A linear fit to the stresses all the same gives, in GPa, C₁₁ = 399, C₁₂ = 101, C₁₃ = 139, C₂₂ = 382, C₂₃ = 153, C₃₃ = 488, C₄₄ = 129, C₅₅ = 120, C₆₆ = 128 (atoms relaxed under strains of about 1%, x along a and y in the plane of a and b). Hill's mean of those gives a bulk modulus of 226 GPa and a shear modulus of 133 GPa. These numbers may be far off, and don't count as results.", "The remaining notes are on the crystal's structure and ground state.", "The crystal's relaxation began in space group C2/m with 10 atoms in the primitive cell, and ended within 0.03 Å of the higher symmetry of space group Fmmm.", "The crystal lies 50 meV per atom above another structure of this formula, one from OQMD in space group P1.", "At its size, the gap in r²SCAN is typically 20 to 40% too narrow, by our tests, and can be under half the real one."]}, "run_times": {"this_property": ["r²SCAN relaxation in a fixed cell for the elastic constants, 6 runs (10 atoms, 5×5×5 k-mesh): from 13 s (6 steps) to 39 s (12 steps) on 16 vCPUs, summing to 2.2 min."]}}